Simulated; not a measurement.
{"formula": "Sm", "space_group": "P6_3/mmc", "property": "electric field gradients and quadrupole couplings", "method": {"name": "r²SCAN", "program": "our DFT code", "known_error": "In our tests on 74 crystals, none a known magnet or with a U, 83 quadrupole couplings lay typically 10% from the measured ones, but small ones can be far off, and in four salts with nearly degenerate d orbitals Fe's Mössbauer splittings were mostly 1.6 to 3 times too large."}, "notes": ["The gradients are for atoms at rest. Vzz is the tensor's principal value of largest size, in 10²¹ V/m², and η its asymmetry.", "In our tests on five metals of lanthanides with 4f in the core, each relaxed in both codes, our DFT code's and VASP's gradients at atoms other than the lanthanide and Pt differed by up to a quarter, and small ones and their asymmetries by more.", "The remaining notes are on the crystal's structure and ground state.", "Sm is calculated as trivalent, with its 4f electrons held in the core, so their moment and levels are left out. Its PAW file is pslibrary's, regenerated with an added f projector that was set by agreement with VASP."], "caution": "Some of these results are doubtful; see the notes after them.", "values": {"sites": null}, "structure": {"cell": {"a": 3.703, "c": 5.861}, "sites": [["Sm", "2c", "1/3", "2/3", 0.25]], "relaxed_in": "r²SCAN", "starting_structure": "a calculated one from the Materials Project"}, "ground_state": {"method": "r²SCAN", "program": "our DFT code", "energy_above_hull_meV_per_atom": 0, "magnetic_order_without_4f_moments": "antiferromagnetic"}, "notes_on_the_results": {"notes": ["The run for the nuclei lost most of the crystal's weak moments, so its values aren't those of the magnetic state.", "At Sm, Vzz = +4.39 along c and η = 0.", "Nothing at Sm counts as a value, since the 4f electrons are frozen as a round shell, which leaves out their own gradient.", "The remaining notes are on the crystal's structure and ground state.", "DFT often gives a metal weak moments, outside its 4f shells, that the real one lacks, so this one's may not be real. In the real crystal, ordered 4f spins can induce such weak moments, and set their order."]}, "run_times": {"this_property": ["Our DFT code, r²SCAN single point with electric field gradients, 2 runs (4 atoms, spin-polarised): 39 s (3,388 k-points) and 65 s (7,200 k-points) on 16 vCPUs (Intel Xeon)."]}}